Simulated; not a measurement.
{"formula": "BaCaHgP2", "space_group": "Cmc2_1", "property": "Bader charges", "method": {"name": "r²SCAN+rVV10, with Bader's analysis of the density", "program": "our DFT code", "known_error": "In our tests on over 100 crystals, our DFT code's and VASP's mean charges of an element differed by 0.01 e in the median, and by about 0.3 e at most, in perchlorates, where our DFT code's match a calculation with all the electrons."}, "notes": ["Sites are numbered by element in the order of the structure's list, and are given only where an element's atoms differ by 0.05 e or more.", "A Bader charge is not an oxidation state: in a salt it's usually smaller, and in an alloy it also counts how the atoms share the space.", "Our own script averages the atoms' charges, and gives any maximum of the density on a bond between two like atoms of a non-metal or metalloid to those atoms.", "The values leave out spin–orbit coupling.", "The remaining notes are on the crystal's structure and ground state.", "Without spin–orbit coupling, a narrow gap in r²SCAN+rVV10 of a compound of Sb, Te, Hg or Tl can be too wide as well as too narrow."], "values": {"mean_charges_e": {"Ba": 1.34, "Ca": 1.42, "Hg": -0.13, "P": -1.32}, "charges_of_unlike_sites_e": {"P1": -1.21, "P2": -1.42}, "mean_basin_volumes_Å3": {"Ba": 28.0, "Ca": 13.7, "Hg": 25.4, "P": 31.5}}, "structure": {"cell": {"a": 4.313, "b": 17.364, "c": 6.956}, "sites": [["Ba", "4a", 0, 0.1981, 0], ["Ca", "4a", 0, 0.0262, 0.3139], ["Hg", "4a", 0, 0.4031, 0.1472], ["P", "4a", 0, 0.1668, 0.5315], ["P", "4a", 0, 0.4446, 0.5251]], "relaxed_in": "r²SCAN+rVV10", "starting_structure": "a calculated one from the Open Quantum Materials Database"}, "ground_state": {"method": "r²SCAN+rVV10", "program": "our DFT code", "energy_above_hull_meV_per_atom": 0, "magnetic_order": "none"}, "run_times": {"this_property": ["Our DFT code, r²SCAN+rVV10 single point with Bader charges (10 atoms, 162 k-points): 45 s on 4 vCPUs (Intel Xeon)."]}}